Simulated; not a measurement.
{"formula": "NaAu2", "space_group": "Fd-3m", "property": "optical response and colour of a metal", "method": {"name": "r²SCAN", "program": "dft", "known_error": "In our tests on 21 metals, its reflectance near 633 nm missed the measured one by 4 percentage points in the median, but by 19 to 28 in copper, TiN and AuAl₂, and in an earlier test by 38 in VN."}, "notes": ["The spectrum is that of independent particles, without local fields or spin–orbit coupling. The free electrons' damping isn't calculated, but taken as 0.1 eV. The transitions between bands are smeared by 0.1 eV, and their lifetimes, which would smooth peaks and dips, are left out.", "A reflectance is a flat surface's at normal incidence, and the colour is that of its mirror reflection in daylight. They and ε are means over polarisations. The film is free-standing and has that mean ε, and the sunlight is AM1.5G. The sphere is far smaller than the wavelength, and a value for a range is a mean over photon energy. The dip is the lowest clear local minimum from 390 to 750 nm, and its place is only rough.", "r²SCAN puts the filled d bands of Au too high, so any transitions from them begin too low, in a true metal by some tenths of an eV.", "The lowest plasmon is taken as the first energy at which ε₁ rises through zero with an ε₂ under 2, or under 5 if that zero is sharp."], "caution": "The crystal's structure or ground state is in some doubt; see the notes after the results.", "values": {"unscreened_plasma_energy_of_free_electrons_eV": 5.81, "lowest_plasmon_eV": null, "interband_onset_eV": null, "reflectance_percent": {"450 nm": 50, "550 nm": 52, "633 nm": 77, "650 nm": 78}, "permittivity_at_633_nm": {"ε1": -12, "ε2": 6.8}, "dip_in_reflectance": {"wavelength_nm": 520, "reflectance_percent": 44}, "interband_ε2": {"0.5 eV": 16, "0.75 eV": 14, "1 eV": 22, "1.25 eV": 47, "1.5 eV": 22, "2 eV": 5.8, "3 eV": 7.5, "5 eV": 3.6}, "plasmonic_quality_−ε1/ε2_at_633_nm": 1.8, "colour_CIELAB": {"L*": 81, "a*": 17, "b*": 8, "C*": 18}, "sunlight_absorbed_by_an_opaque_piece_percent": 32, "daylight_through_a_10_nm_film_percent": 49, "absorption_of_a_small_sphere_in_water_um2_per_um3": {"400 to 700 nm": 29, "700 to 1350 nm": 3.7}, "mean_interband_ε2_from_800_to_2500_nm": 25}, "structure": {"origin_choice": 2, "cell": {"a": 7.846}, "sites": [["Na", "8a", 0.125, 0.125, 0.125], ["Au", "16d", 0.5, 0.5, 0.5]], "relaxed_in": "r²SCAN", "starting_structure": "a measured one from the Crystallography Open Database"}, "ground_state": {"method": "r²SCAN", "program": "dft", "energy_above_hull_meV_per_atom": 0, "magnetic_order": "none"}, "notes_on_the_results": {"notes": ["The mean ε₁ first rises through zero at 1.09 eV, but with an ε₂ of 30 that is too damped to count as a plasmon. The mean ε has no plasmon up to 21 eV.", "Up to 8 eV, the mean ε₂ of the transitions between bands has local peaks of 49 at 1.3 eV and 9.1 at 2.6 eV. It is already over 1 at 0.3 eV, the lowest energy that is looked at, so no onset is given.", "Between 0.5 and 5 eV, a small sphere of it in water absorbs with its most prominent peak at 2.24 eV, where its cross-section for each volume is 43 μm² per μm³ and ε is −4.2 + 5.5i. By 5 eV that cross-section has risen further, to 109. The sphere's plasmon needs ε₁ near −3.5 and a small ε₂.", "The remaining notes are on the crystal's structure and ground state.", "Learned potentials relaxed some other structures of this formula and put them higher, and DFT didn't calculate them, so one may still be lower."]}, "run_times": {"this_property": ["r²SCAN single point with independent-particle optics (6 atoms, 8×8×8 k-mesh, 36 empty bands): 2.4 min on 4 vCPUs (AMD EPYC)."]}}